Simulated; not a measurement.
{"formula": "CuP2O6", "space_group": "C2/c", "property": "magnetic ordering temperature, exchange couplings and magnons", "method": {"name": "r²SCAN fit to collinear orders' energies, with a classical Monte Carlo", "program": "The DFT code and UppASD 6.0.2", "known_error": "Our tests had too few crystals with such spins to give its error."}, "notes": ["These values belong to the calculated collinear order, which may well not be the real one, and another order would have others.", "The couplings are from the energies of collinear orders, with the relaxed crystal held. 13 runs were made, in cells of up to 72 atoms. The k-meshes have 12 to 24 points.", "This fit gave KCuF₃ five times its measured temperature, so with spins on Cu its temperatures may be far too high.", "The model leaves out anisotropy, which can hold a collinear order against a small gain.", "The Curie–Weiss temperature is much rougher than an ordering temperature, and can have the wrong sign where couplings compete.", "A coupling's neighbours are the number of such pairs that an atom of its first site has, on average.", "With the same couplings, quantum spins S would have mean-field and Curie–Weiss temperatures (S + 1)/S times as large as these classical ones.", "An element's sites are numbered as they come in the structure.", "The remaining notes are on the crystal's structure and ground state.", "r²SCAN can choose the wrong magnetic order, or give one to a crystal that really has none."], "caution": "Some of these results are doubtful; see the notes after them.", "values": {"neel_temperature_K": null, "mean_field_temperature_K": null, "curie_weiss_temperature_K": -16, "model_keeps_the_order": false, "magnon_bandwidth_meV": null, "mean_spins_with_what_they_induce_μB": {"Cu1": 1.0, "Cu2": 1.0}, "chief_couplings": [{"pair": "Cu1–Cu2", "distance_Å": 3.33, "neighbours": 2, "spins": "half opposed", "J_meV": 0.08}, {"pair": "Cu1–Cu2", "distance_Å": 5.4, "neighbours": 2, "spins": "half opposed", "J_meV": 0.09}, {"pair": "Cu1–Cu2", "distance_Å": 6.74, "neighbours": 2, "spins": "half opposed", "J_meV": 0.01}, {"pair": "Cu2–Cu2", "distance_Å": 4.84, "neighbours": 2, "spins": "opposed", "J_meV": -0.3}, {"pair": "Cu2–Cu2", "distance_Å": 6.65, "neighbours": 2, "spins": "opposed", "J_meV": 0.01}, {"pair": "Cu1–Cu1", "distance_Å": 5.86, "neighbours": 2, "spins": "opposed", "J_meV": 0.0}, {"pair": "Cu1–Cu1", "distance_Å": 6.24, "neighbours": 4, "spins": "opposed", "J_meV": -2.12}]}, "structure": {"cell": {"a": 12.777, "b": 8.054, "c": 9.526, "beta": 118.61}, "sites": [["Cu", "4c", 0.25, 0.25, 0], ["Cu", "4e", 0, 0.5544, 0.25], ["P", "8f", 0.0113, 0.2432, 0.4769], ["P", "8f", 0.1865, 0.0052, 0.1959], ["O", "8f", 0.0364, 0.2674, 0.9078], ["O", "8f", 0.0451, 0.3882, 0.4127], ["O", "8f", 0.0823, 0.1329, 0.1685], ["O", "8f", 0.125, 0.1245, 0.5528], ["O", "8f", 0.2196, 0.4078, 0.8284], ["O", "8f", 0.2263, 0.0705, 0.8542]], "relaxed_in": "r²SCAN", "starting_structure": "a measured one from the Crystallography Open Database"}, "ground_state": {"method": "r²SCAN", "program": "dft", "energy_above_hull_meV_per_atom": 0, "magnetic_order": "antiferromagnetic", "kind_of_order_is_decided_in_this_method": false}, "notes_on_the_results": {"notes": ["They are fitted to E = −Σ J e·e over pairs of unit vectors, so a positive J favours parallel spins. There are 7 couplings, out to 6.7 Å, which take in those of longer bonds. The fit misses the energies by 0.00 meV per spin, where those energies span 4.7 meV per spin.", "All of one atom's couplings add up to: Cu1 +8.48, Cu2 +0.57 meV. In such a sum each counts as positive where it favours this order. In the model, parallel spins lie 4.3 meV per spin above this order, with the structure held.", "Cooled in UppASD, the model ends in another collinear order, 0.04 meV per spin below this order. That gain is 1.5% of the cooled state's energy. In that state the Cu1–Cu2 pairs at 3.33 Å that are parallel in this order have a mean cosine of −1.00, and the Cu1–Cu2 pairs at 5.40 Å that are opposed in this order have a mean cosine of +1.00.", "In a classical Monte Carlo (UppASD) the cooled state orders at 13 K, against 33 K in mean field. Since that state isn't the collinear order that was calculated, neither of its temperatures is given as a value. In one direction its order has next to no stiffness, since its layers or chains are hardly coupled or since couplings cancel, and a lone layer or chain of such spins never quite orders. So the Monte Carlo's figure is only an estimate: the temperature at which the order spreads across the finite sample that was simulated, or across one of its layers. Whether and where the real crystal orders would depend on its anisotropy and on quantum fluctuations, which are left out.", "The remaining notes are on the crystal's structure and ground state.", "The magnetic order is undecided, since the lowest states are too close to rank with confidence.", "The gap depends on the order: in r²SCAN and on the same k-points, another state, with a net moment of 0.5 μB per formula unit, has a gap that is 0.06 eV narrower.", "Without a U, the gap in r²SCAN of a compound with moments on an open d shell can be several times too narrow."]}, "run_times": {"this_property": ["r²SCAN single point, 13 runs (spin-polarised): from 10 s (36 atoms, 24 k-points) to 32 s (72 atoms, 12 k-points) on 16 vCPUs, summing to 4.6 min.", "UppASD, classical Heisenberg Monte Carlo temperature scan with the model's ground state (4 spins and 22 couplings per cell, supercells of some thousands of spins): 2.3 min on 16 vCPUs (AMD EPYC).", "Together these used 1.8 vCPU-hours."]}}